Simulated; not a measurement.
{"formula": "TlNp2Br8", "space_group": "P-1", "property": "electric field gradients and quadrupole couplings", "method": {"name": "r²SCAN+U (U = 1 eV on Np)", "program": "dft", "known_error": "In our tests on 74 crystals, none a known magnet or with a U, 83 quadrupole couplings lay typically 10% from the measured ones, but small ones can be far off, and in four salts with nearly degenerate d orbitals Fe's Mössbauer splittings were mostly 1.6 to 3 times too large."}, "notes": ["The gradients are for atoms at rest. Vzz is the tensor's principal value of largest size. A coupling is the size of eQVzz/h, for the isotope's tabulated quadrupole moment Q (Stone, IAEA, INDC(NDS)-0833, 2021). A site's number counts its element's sites in the structure's order.", "Spin–orbit coupling is left out, which can move the gradients at and beside Tl and Np. In our tests it moved some heavy elements' by next to nothing, and Bi's in Bi₂Se₃ by over half.", "We haven't compared a gradient at Tl with measurement, so the known error doesn't cover it.", "The gradients are those of the magnetic state, whose order, uneven filling of the orbitals or slight distortion can give a site a gradient or an asymmetry that the structure's symmetry forbids. Where it makes a site's atoms differ, the largest is given. An NQR line leaves out the hyperfine field of that order, which would split it.", "The remaining notes are on the crystal's structure and ground state.", "The ground state's moments on neptunium are the spins alone, without the orbital moments that spin–orbit coupling brings. The real moments on neptunium, and their order, may be quite different, or they may vanish.", "r²SCAN+U can choose the wrong magnetic order, or give one to a crystal that really has none."], "caution": "Some of these results are doubtful; see the notes after them.", "structure": {"cell": {"a": 5.908, "b": 7.519, "c": 8.374, "alpha": 111.27, "beta": 93.97, "gamma": 96.46}, "sites": [["Tl", "1a", 0, 0, 0], ["Np", "2i", 0.4797, 0.6709, 0.3129], ["Br", "2i", 0.0152, 0.6968, 0.2152], ["Br", "2i", 0.2228, 0.3759, 0.4166], ["Br", "2i", 0.3401, 0.9337, 0.6391], ["Br", "2i", 0.4775, 0.7044, 0.9544]], "relaxed_in": "r²SCAN+U (U = 1 eV on Np)", "starting_structure": "a calculated one from the Alexandria database"}, "values": {"sites": {"Tl": {"Vzz_1e21_V_per_m2": -7.78, "asymmetry": 0.56}, "Np": {"Vzz_1e21_V_per_m2": null}, "Br1": {"Vzz_1e21_V_per_m2": 17.3, "asymmetry": 0.66, "Vzz_axis": "at 13° to its shortest bond (to Np)", "isotope": "79Br", "quadrupole_coupling_size_MHz": 129, "highest_NQR_line_MHz": 69.2}, "Br2": {"Vzz_1e21_V_per_m2": -13.3, "asymmetry": 0.99, "isotope": "79Br", "quadrupole_coupling_size_MHz": 99.1, "highest_NQR_line_MHz": 57.1}, "Br3": {"Vzz_1e21_V_per_m2": 12.4, "asymmetry": 0.98, "isotope": "79Br", "quadrupole_coupling_size_MHz": 92.5, "highest_NQR_line_MHz": 53.1}, "Br4": {"Vzz_1e21_V_per_m2": 10.1, "asymmetry": 0.82, "Vzz_axis": "at 31° to its shortest bond (to Np)", "isotope": "79Br", "quadrupole_coupling_size_MHz": 75.4, "highest_NQR_line_MHz": 41.7}}}, "ground_state": {"method": "r²SCAN+U", "program": "dft", "energy_above_hull_meV_per_atom": 52, "magnetic_order": "ferromagnetic", "kind_of_order_is_decided_in_this_method": false}, "notes_on_the_results": {"notes": ["In 10²¹ V/m², Vzz comes out as +8.39 (asymmetry 0.17) at Np. That isn't given as a value, since the f shell may be partly filled, and this calculation can't be relied on for which of its orbitals are filled.", "By Löwdin's projections, Br1's p orbital along the axis of Vzz holds 1.68 electrons, and the two across it 1.83 each on average; Br2's p orbital along the axis of Vzz holds 1.83 electrons, and the two across it 1.72 each on average; Br3's p orbital along the axis of Vzz holds 1.68 electrons, and the two across it 1.81 each on average. These counts move charge from anions to cations, so they compare only between sites with like neighbours, and to about 0.03 electron. In our tests an imbalance of under 0.2 electron followed the gradient poorly.", "At Tl, a coarser mesh of k-points may change the gradient by up to a quarter, or by 0.04 × 10²¹ V/m² where it is small.", "Where the asymmetry is near 1, Vzz's sign and axis say little.", "The remaining notes are on the crystal's structure and ground state.", "The crystal's relaxation moved far from the starting structure.", "The crystal's relaxation began in space group C2/m with 11 atoms in the primitive cell, and didn't keep that symmetry.", "The magnetic order is undecided, since the lowest states are too close to rank with confidence.", "The electrons with a U may settle in several states, and this is the lowest that a search found in this cell. An order of f orbitals can distort a crystal far more here than it really does.", "The crystal comes out as a metal with its U, which suits insulators: a U favours moments, and an order of charges or orbitals that would open a gap can be missed.", "Spin–orbit coupling takes the ground state's density of states at the Fermi level from 0.31 to 0.40 per eV per atom."]}, "run_times": {"this_property": ["r²SCAN+U single point with electric field gradients, 2 runs (11 atoms, spin-polarised): 3.0 min (300 k-points) and 6.1 min (588 k-points) on 16 vCPUs (Intel Xeon).", "r²SCAN+U single point (11 atoms, 360 k-points, spin-polarised): 4.8 min on 16 vCPUs (Intel Xeon).", "Together these used 3.7 vCPU-hours."]}}